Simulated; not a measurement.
{"formula": "SrMg4Pt", "space_group": "Pmma", "property": "optical response and colour of a metal", "method": {"name": "r²SCAN", "program": "dft", "known_error": "In our tests on 21 metals, its reflectance near 633 nm missed the measured one by 4 percentage points in the median, but by 19 to 28 in copper, TiN and AuAl₂, and in an earlier test by 38 in VN."}, "notes": ["The spectrum is that of independent particles, without local fields or spin–orbit coupling. The free electrons' damping isn't calculated, but taken as 0.1 eV. The transitions between bands are smeared by 0.1 eV, and their lifetimes, which would smooth peaks and dips, are left out.", "A reflectance is a flat surface's at normal incidence, and the colour is that of its mirror reflection in daylight. They and ε are means over polarisations. The film is free-standing and has that mean ε, and the sunlight is AM1.5G. The sphere is far smaller than the wavelength, and a value for a range is a mean over photon energy.", "The lowest plasmon is taken as the first energy at which ε₁ rises through zero with an ε₂ under 2, or under 5 if that zero is sharp. The strongest peak of energy loss can lie far higher. Over 8 eV ε₁ often grazes zero, so the plasmon can be many eV wide, and another zero could have counted. Its energy hasn't been tested against measurement."], "structure": {"cell": {"a": 8.841, "b": 4.289, "c": 7.839}, "sites": [["Sr", "2e", 0.25, 0, 0.4104], ["Mg", "2a", 0, 0, 0], ["Mg", "2f", 0.25, 0.5, 0.0393], ["Mg", "4j", 0.0708, 0.5, 0.7142], ["Pt", "2e", 0.25, 0, 0.8121]], "relaxed_in": "r²SCAN", "starting_structure": "a calculated one from the Alexandria database"}, "values": {"unscreened_plasma_energy_of_free_electrons_eV": 4.39, "least_unscreened_plasma_energy_over_polarisations_eV": 3.49, "polarisation_of_plasmon_and_onset": "along a", "lowest_plasmon_eV": 9.32, "interband_onset_eV": null, "reflectance_percent": {"450 nm": 66, "550 nm": 69, "633 nm": 67, "650 nm": 69}, "permittivity_at_633_nm": {"ε1": -10, "ε2": 12}, "interband_ε2": {"0.5 eV": 88, "0.75 eV": 52, "1 eV": 35, "1.25 eV": 24, "1.5 eV": 17, "2 eV": 12, "3 eV": 4.9, "5 eV": 2.8}, "plasmonic_quality_−ε1/ε2_at_633_nm": 0.85, "colour_CIELAB": {"L*": 86, "a*": -2, "b*": 2, "C*": 3}, "sunlight_absorbed_by_an_opaque_piece_percent": 28, "daylight_through_a_10_nm_film_percent": 34, "width_of_hyperbolic_range_eV": 0.0, "absorption_of_a_small_sphere_in_water_um2_per_um3": {"400 to 700 nm": 28, "700 to 1350 nm": 4.4}, "mean_interband_ε2_from_800_to_2500_nm": 39}, "ground_state": {"method": "r²SCAN", "program": "dft", "energy_above_hull_meV_per_atom": 8, "magnetic_order": "none"}, "notes_on_the_results": {"notes": ["The free electrons' plasma energy is 4.39 eV (4.9 along a, 4.6 along b and 3.5 along c). The plasmon is given for light polarised along a, where the crystal conducts best. With the transitions between bands, the lowest plasmon lies at 9.32 eV, where that polarisation's ε₁ rises through zero and ε₂, with the free electrons' part, is 0.76.", "For light polarised along a, the ε₂ of the transitions between bands is already over 1 at 0.3 eV, the lowest energy that is looked at, so no onset is given. A clear window, in which it stays under 1 just above the plasmon, is looked for only where the plasmon lies under 5 eV.", "At 633 nm, depending on the polarisation, it reflects 69% along a, 66% along b and 68% along c, a contrast of 4 points by the unrounded values.", "The absorption of a small sphere of it in water has no strong, clear peak between 0.5 and 5 eV, but rises to 154 μm² per μm³ by 5 eV. The sphere's plasmon needs ε₁ near −3.5 and a small ε₂."]}, "run_times": {"this_property": ["r²SCAN single point with independent-particle optics (12 atoms, 216 k-points, 108-point k-mesh for the optics, 174 bands, k·p interpolation between the k-points): 2.0 min on 4 vCPUs (AMD EPYC)."]}}